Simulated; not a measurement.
{"formula": "PbTe", "space_group": "Fm-3m", "property": "relaxed structure and ground state", "method": {"name": "r²SCAN", "program": "dft", "spin_orbit_shift_from": {"band gap": "r²SCAN+SOC", "formation energy": "r²SCAN+SOC"}, "in_general": "The crystal is relaxed with density functional theory in a plane-wave PAW code, using r²SCAN, a meta-GGA functional, with spin. DFT starts from a learned potential's guess (PET-MAD or PET-OMat) where that lies near the starting structure, and from the starting structure too where the guess goes far. A few collinear magnetic orders are tried wherever a moment survives, and the relaxation keeps the starting symmetry unless such an order lowers it. All this is at 0 K, for perfectly ordered crystals, without zero-point energy, spin–orbit coupling, a Hubbard U or long-range dispersion forces."}, "values": {"volume_Å3_per_atom": 34.9, "density_g_per_cm3": 7.96, "formation_energy_eV_per_atom": -0.504, "cohesive_energy_eV_per_atom": 3.05, "band_gap_eV": 1.09, "least_direct_gap_eV": 1.09, "formation_energy_with_spin_orbit_eV_per_atom": -0.406, "band_gap_with_spin_orbit_eV": 0.15, "magnetic_order": "none"}, "structure": {"cell": {"a": 6.536}, "sites": [["Pb", "4a", 0, 0, 0], ["Te", "4b", 0.5, 0.5, 0.5]], "relaxed_in": "r²SCAN", "starting_structure": "a measured one from the Crystallography Open Database", "before_relaxation": {"space_group": "Fm-3m", "cell": {"a": 6.454}, "sites": [["Pb", "4a", 0, 0, 0], ["Te", "4b", 0.5, 0.5, 0.5]]}}, "measured": ["Measured at 298 K: a = 6.454 Å (Noda et al., Acta Crystallographica C, 1987; COD 9011358). The relaxed volume is 3.9% larger."], "notes_on_the_results": {"notes": ["Relaxed PbTe: space group Fm-3m, 2 atoms in the primitive cell, 34.90 Å³ per atom, 7.96 g/cm³", "Neighbours: Pb has 6 Te at 3.27 Å [PbTe₆ octahedron]. Te has 6 Pb at 3.27 Å.", "Formation energy: −0.504 eV per atom, from fcc Pb (space group Fm-3m) and trigonal Te (space group P3_121).", "Magnetism: no moments survive from a start with parallel spins.", "Band gap (r²SCAN): 1.09 eV, direct, at L.", "Band gap in r²SCAN, with spin–orbit coupling: 0.15 eV, against 1.09 eV without it. With it the gap is direct, or nearly so. The gaps alone don't show whether the coupling has inverted the bands.", "In r²SCAN the coupling raises the formation energy by 0.098 eV per atom, to −0.406."]}, "run_times": {"this_calculation": ["r²SCAN single point, 3 runs (2 atoms): from 1 s (8×8×8 k-mesh) to 2 s (5×5×5 k-mesh, spin-polarised) on 4 vCPUs (Intel Xeon), summing to 4 s.", "r²SCAN relaxation (2 atoms, 5×5×5 k-mesh, 4 steps): 5 s on 4 vCPUs (Intel Xeon).", "r²SCAN single point with band energies, 2 runs (2 atoms, 5×5×5 k-mesh): 1 s (bands at 13 k-points) and 4 s (bands at 47 k-points) on 4 vCPUs (Intel Xeon).", "r²SCAN+SOC single point with band energies, 2 runs (2 atoms, 5×5×5 k-mesh): 3 s (bands at 9 k-points) and 8 s (with a search for the band edges over many further k-points) on 4 vCPUs.", "Together these used 1.7 vCPU-minutes."]}}